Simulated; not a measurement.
{"formula": "MnCo3", "space_group": "P4/mmm", "property": "Bader charges", "method": {"name": "r²SCAN, with Bader's analysis of the density", "program": "our DFT code", "known_error": "In our tests on over 100 crystals, our DFT code's and VASP's mean charges of an element differed by 0.01 e in the median, and by about 0.3 e at most, in perchlorates, where our DFT code's match a calculation with all the electrons."}, "notes": ["Sites are numbered by element in the order of the structure's list, and are given only where an element's atoms differ by 0.05 e or more.", "A Bader charge is not an oxidation state: in a salt it's usually smaller, and in an alloy it also counts how the atoms share the space.", "Our own script averages the atoms' charges, and gives any maximum of the density on a bond between two like atoms of a non-metal or metalloid to those atoms.", "Electrons between the atoms, as in an electride, count as an atom's unless the density has a maximum there.", "The remaining notes are on the crystal's structure and ground state.", "r²SCAN puts the magnetic metals Cr, Fe and Co too low in energy beside many of their compounds, so one that has been made can seem unstable, most of all where that element is among its competing phases.", "r²SCAN can give a metal moments that are too large, or that the real one lacks, and can choose the wrong order."], "structure": {"cell": {"a": 2.833, "c": 5.775}, "sites": [["Mn", "1a", 0, 0, 0], ["Co", "1b", 0, 0, 0.5], ["Co", "2h", 0.5, 0.5, 0.2647]], "relaxed_in": "r²SCAN", "starting_structure": "a calculated one from the Alexandria database"}, "values": {"mean_charges_e": {"Mn": 0.45, "Co": -0.15}, "charges_of_unlike_sites_e": {"Co1": 0.0, "Co2": -0.22}, "mean_basin_volumes_Å3": {"Mn": 11.1, "Co": 11.8}}, "ground_state": {"method": "r²SCAN", "program": "our DFT code", "energy_above_hull_meV_per_atom": 3, "magnetic_order": "ferromagnetic"}, "run_times": {"this_property": ["Our DFT code, r²SCAN single point with Bader charges (4 atoms, 4,536 k-points, spin-polarised): 73 s on 4 vCPUs (AMD EPYC)."]}}